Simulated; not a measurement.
{"formula": "Cs2NaCeF6", "space_group": "Fm-3m", "property": "orbital make-up of the electronic states", "method": {"name": "r²SCAN+U (U = 1 eV on Ce), with Löwdin's projections of the states", "program": "dft", "known_error": "We haven't tested it with a U on an f shell, and without a U another choice of orbitals often changes a share by 10 to 60% of itself, and typically moves a centre by 0.1 eV, or by 0.3 for an early metal's d and 0.7 for a metal's p."}, "notes": ["The DFT code projects the states on free atoms' orbitals, made orthogonal by Löwdin's method, and our own script averages over energy, so counts and shares are approximate.", "A shell's centre is the mean energy of the middle 80% of its filled states, over all its element's atoms, and its marks are the means around their 10% and 90% points. Its count includes its share of the bonds, so a formally empty shell has one too.", "What a shell has below the lowest energy that is counted, as in the 2s bands of N, O and F, is left out, so its count can be short.", "Energies are from the valence-band top, and states are counted down to −12 eV, or −17 for Cs 5p. A shell may have gaps between its marks, so its centre is a mean and needn't be a level. Weight in a distant band can pull a mark far out, and the centre too.", "The U lowers the filled states of the shell that it acts on and raises the empty ones, so these figures depend on its size.", "The shares of the highest filled and the lowest empty state are means over any states that are degenerate with them. Those within 0.3 eV can differ, since a flatter band nearby can outweigh that state.", "The rest of the states lies in shells that aren't named, such as most elements' outer s, or in no orbital, as between the atoms. Most metals' empty p shells aren't projected on, so their neighbours' counts and shares take in part of that weight.", "The empty d shell of Cs isn't projected on, so the other atoms' shares take in part of that weight.", "The d shell of Ce is wide enough to take in part of the neighbours' states, so its weight in the filled states can be too high.", "These states are calculated without spin–orbit coupling, which would split Ce 4f and Cs 5p.", "The remaining notes are on the crystal's structure and ground state.", "In our tests on UO₂, CeO₂ and CeF₃, the gap in r²SCAN+U was about 1 to 3 eV too narrow (against the measured gaps in Chen and Kaltsoyannis, J. Phys. Chem. C 126, 11426, 2022; Lukens et al., Chemical Science, 2023; and Itoh et al., Journal of Luminescence, 2009).", "r²SCAN+U can choose the wrong magnetic order, or give one to a crystal that really has none."], "caution": "The crystal's structure or ground state is in some doubt; see the notes after the results.", "structure": {"cell": {"a": 9.205}, "sites": [["Cs", "8c", 0.25, 0.25, 0.25], ["Na", "4a", 0, 0, 0], ["Ce", "4b", 0.5, 0.5, 0.5], ["F", "24e", 0.2507, 0, 0]], "relaxed_in": "r²SCAN+U (U = 1 eV on Ce)", "starting_structure": "a calculated one from the Materials Project"}, "values": {"filled_shells": {"Cs 5p": {"electrons_per_atom": 5.9, "centre_eV": -9.17, "lower_mark_eV": -9.4, "upper_mark_eV": -8.4}, "Ce 5d": {"electrons_per_atom": 1.0, "centre_eV": -6.01, "lower_mark_eV": -8.4, "upper_mark_eV": -5.4}, "Ce 4f": {"electrons_per_atom": 1.2, "centre_eV": -0.54, "lower_mark_eV": -5.1, "upper_mark_eV": 0.0}, "F 2p": {"electrons_per_atom": 5.6, "centre_eV": -5.27, "lower_mark_eV": -6.1, "upper_mark_eV": -4.8}}, "shares_within_0.3_eV_of_the_valence_band_top_percent": {"Ce 4f": 100}, "shares_within_0.3_eV_of_the_conduction_band_bottom_percent": {"Ce 4f": 96, "F 2p": 3, "the rest": 1}, "shares_of_the_highest_filled_state_percent": {"Ce 4f": 100}, "shares_of_the_lowest_empty_state_percent": {"Ce 4f": 96, "F 2p": 2, "the rest": 1}, "other_spins_edge_below_the_valence_band_top_eV": 4.66, "other_spins_edge_above_the_conduction_band_bottom_eV": 0.7, "top_and_bottom_have_opposite_spins": false}, "ground_state": {"method": "r²SCAN+U", "program": "dft", "energy_above_hull_meV_per_atom": 3, "magnetic_order": "ferromagnetic", "kind_of_order_is_decided_in_this_method": false}, "notes_on_the_results": {"notes": ["The highest energy at which Cs 5p holds most of the states is −8.88 eV, and the next band begins 2.35 eV above that.", "The remaining notes are on the crystal's structure and ground state.", "The magnetic order is undecided, since the lowest states are too close to rank with confidence.", "The electrons with a U may settle in several states, and this is the lowest that a search found in this cell."]}, "run_times": {"this_property": ["r²SCAN+U single point with density of states (10 atoms, 5×5×5 k-mesh, 11×11×11 k-mesh for the density of states, spin-polarised): 31 s on 16 vCPUs (Intel Xeon)."]}}